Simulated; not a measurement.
{"material": "amorphous Y₀.₇Si₀.₃O₁.₆₅ on monolayer MoS₂", "family": "amorphous insulators on monolayer channels", "design": {"channel": "MoS2", "host": "Y", "guest": "Si", "share": 0.3, "nitrogen": 0}, "what": "one cell of amorphous Y₀.₇Si₀.₃O₁.₆₅", "formula": "Y28O66Si12", "method": "Quenched from the melt with the learned potential PET-MAD, which also gave the vibrations, and relaxed with its cell in r²SCAN (our DFT code). The gap with vibrations is from one snapshot, so its difference from the gap at rest is noisy. A gap is at Γ. It passes over one filled level for every 20 anions, and up to as many empty ones that are spread over fewer than ten atoms. The optical permittivity is from r²SCAN in VASP.", "check_against_measurements": {"summary": "This method failed its check, against 20 barriers for holes by photoemission on MoS₂ and WS₂ of one or more layers. A change of insulator was 1.31 eV off (root mean square), where 0.5 was allowed and predicting no change gives 1.28. The values were 1.0 eV off, and the worst, one each of TiO₂ and ZnO, 2.5 eV. Three changes of channel on silica were 0.95 eV off, against 0.57. Six conduction edges by internal photoemission were from 0.4 eV too low to 1.4 eV too high. These figures are from before hydrogen was tethered to the anions in the melt. The channel's gap, which the barrier for electrons subtracts, is unchecked, as are the density, the permittivity and the bonds.", "properties": {}}, "caveats": ["By our own rule, a cell is partly crystallised if its cations' strongest Bragg peak is over half a perfect crystal's. Glassy ones have 0.15 to 0.4 of it, and some lie between.", "The hybrid's gaps of these glasses can miss those of real films by about 2 eV either way. Silica's is 9.9 eV against a measured 8.9 (Afanas'ev and Stesmans, 2000)."], "quench_ps": 14.1, "partly_crystallised": false, "density_g_cm3": 4.296, "optical_permittivity_zz": 3.288, "gap_ev": {"r2scan": 4.494, "hse06": 5.527, "dielectric_dependent_pbe0": 6.761, "dielectric_dependent_pbe0_with_vibrations": 6.639}, "cations": {"Si": {"anions_around": 4.0, "median_bond_angstrom": 1.634}, "Y": {"anions_around": 6.214, "median_bond_angstrom": 2.299}}, "largest_force_left_ev_angstrom": 0.024, "structure_from_learned_potential": {"lattice_angstrom": [[11.465, 0.0, 0.0], [0.0, 11.465, 0.0], [0.0, 0.0, 11.465]], "sites_fractional": [["O", 0.1698, 0.4576, 0.0066], ["O", 0.5625, 0.7918, 0.6996], ["O", 0.3684, 0.5687, 0.0467], ["O", 0.5862, 0.281, 0.9422], ["O", 0.1888, 0.5191, 0.2331], ["O", 0.0842, 0.2101, 0.6219], ["Si", 0.197, 0.2987, 0.6175], ["Y", 0.7761, 0.5208, 0.1507], ["Y", 0.4163, 0.7474, 0.961], ["Si", 0.3815, 0.0397, 0.9814], ["Si", 0.0528, 0.5155, 0.6812], ["Si", 0.1666, 0.9062, 0.3309], ["Y", 0.6106, 0.9697, 0.1708], ["O", 0.3043, 0.2154, 0.6643], ["O", 0.8096, 0.688, 0.0721], ["O", 0.9586, 0.4577, 0.2179], ["Y", 0.0058, 0.0887, 0.4707], ["O", 0.9386, 0.7913, 0.6535], ["O", 0.8516, 0.4636, 0.9757], ["Y", 0.2556, 0.6023, 0.4273], ["O", 0.711, 0.6118, 0.76], ["O", 0.3591, 0.3567, 0.12], ["Y", 0.477, 0.5502, 0.2114], ["Si", 0.3682, 0.8032, 0.2175], ["O", 0.3862, 0.2265, 0.3526], ["O", 0.1625, 0.9603, 0.7603], ["O", 0.3946, 0.7113, 0.323], ["O", 0.1563, 0.7803, 0.396], ["O", 0.5567, 0.1023, 0.7296], ["Y", 0.2333, 0.3232, 0.2963], ["Y", 0.3359, 0.5433, 0.7313], ["Y", 0.1114, 0.0739, 0.0853], ["O", 0.1765, 0.018, 0.418], ["Y", 0.4633, 0.3651, 0.4835], ["O", 0.9454, 0.4585, 0.6068], ["O", 0.8419, 0.2159, 0.0449], ["O", 0.3663, 0.6485, 0.5705], ["O", 0.796, 0.12, 0.4396], ["Y", 0.158, 0.6501, 0.0333], ["O", 0.2625, 0.9876, 0.0293], ["O", 0.6069, 0.2251, 0.4825], ["O", 0.1262, 0.2408, 0.1636], ["Y", 0.0391, 0.1079, 0.781], ["Y", 0.8546, 0.6657, 0.8952], ["O", 0.6449, 0.1628, 0.2551], ["Y", 0.983, 0.7257, 0.4801], ["O", 0.0204, 0.76, 0.9498], ["Si", 0.5957, 0.6904, 0.792], ["O", 0.9278, 0.0247, 0.6497], ["O", 0.2776, 0.7614, 0.1196], ["Si", 0.8556, 0.9044, 0.6828], ["O", 0.6556, 0.6121, 0.2777], ["O", 0.4686, 0.0786, 0.0859], ["Y", 0.7472, 0.4879, 0.6224], ["O", 0.4566, 0.4109, 0.6633], ["O", 0.7305, 0.943, 0.6229], ["O", 0.0516, 0.5602, 0.3955], ["O", 0.6651, 0.7475, 0.4644], ["O", 0.7305, 0.3232, 0.7058], ["O", 0.0485, 0.2555, 0.3895], ["Y", 0.9389, 0.3963, 0.414], ["O", 0.7744, 0.9026, 0.2297], ["O", 0.253, 0.6934, 0.8606], ["O", 0.4824, 0.6156, 0.8246], ["O", 0.2406, 0.3706, 0.502], ["O", 0.6083, 0.4343, 0.1394], ["Y", 0.3401, 0.0271, 0.7248], ["Y", 0.3935, 0.0481, 0.4035], ["Y", 0.9196, 0.8352, 0.1293], ["Y", 0.1043, 0.7756, 0.7758], ["O", 0.6183, 0.7627, 0.9132], ["O", 0.6124, 0.5202, 0.4893], ["Si", 0.8297, 0.0876, 0.9818], ["Y", 0.7437, 0.9207, 0.4144], ["O", 0.4868, 0.8185, 0.1407], ["Si", 0.7034, 0.2132, 0.3742], ["O", 0.1211, 0.6248, 0.6145], ["Si", 0.3127, 0.4392, 0.013], ["O", 0.0781, 0.9305, 0.2232], ["O", 0.8199, 0.8721, 0.8163], ["O", 0.006, 0.5766, 0.7988], ["Si", 0.0558, 0.5575, 0.2536], ["Y", 0.4835, 0.7888, 0.5214], ["O", 0.0679, 0.1979, 0.9368], ["Y", 0.7586, 0.3165, 0.8977], ["O", 0.027, 0.6768, 0.1879], ["O", 0.551, 0.9491, 0.3639], ["O", 0.3521, 0.4067, 0.8829], ["O", 0.3854, 0.4733, 0.3519], ["O", 0.9312, 0.8985, 0.4334], ["O", 0.7055, 0.0199, 0.0019], ["O", 0.3565, 0.1423, 0.8882], ["Y", 0.4636, 0.2758, 0.7975], ["O", 0.8274, 0.1279, 0.8406], ["O", 0.3909, 0.9488, 0.5639], ["O", 0.9379, 0.003, 0.0192], ["Y", 0.6349, 0.9442, 0.8272], ["Y", 0.5316, 0.2631, 0.1216], ["Si", 0.6865, 0.6174, 0.4136], ["O", 0.3069, 0.917, 0.2801], ["O", 0.1573, 0.4146, 0.7038], ["O", 0.7678, 0.3379, 0.3607], ["Y", 0.0188, 0.3404, 0.0453], ["O", 0.4398, 0.9363, 0.894], ["O", 0.8232, 0.5882, 0.4477], ["Y", 0.7127, 0.1466, 0.6337]]}, "structure_after_r2scan": {"lattice_angstrom": [[11.324, -0.082, -0.05], [-0.082, 11.308, 0.112], [-0.05, 0.112, 11.723]], "sites_fractional": [["O", 0.1672, 0.4539, 0.0083], ["O", 0.5667, 0.7905, 0.7018], ["O", 0.3666, 0.5675, 0.0455], ["O", 0.5912, 0.2858, 0.9381], ["O", 0.1921, 0.5184, 0.2339], ["O", 0.0833, 0.2132, 0.6199], ["Si", 0.1973, 0.304, 0.6179], ["Y", 0.7755, 0.5145, 0.1606], ["Y", 0.4145, 0.7471, 0.9627], ["Si", 0.3834, 0.0373, 0.9746], ["Si", 0.0495, 0.5154, 0.6818], ["Si", 0.1672, 0.9071, 0.3271], ["Y", 0.6103, 0.9697, 0.1728], ["O", 0.3062, 0.2194, 0.6617], ["O", 0.8042, 0.6846, 0.0795], ["O", 0.9617, 0.4527, 0.2231], ["Y", 0.0105, 0.0898, 0.4718], ["O", 0.9367, 0.7947, 0.6464], ["O", 0.853, 0.4631, 0.9854], ["Y", 0.2603, 0.5994, 0.4285], ["O", 0.7071, 0.6042, 0.7687], ["O", 0.3589, 0.3514, 0.1173], ["Y", 0.4734, 0.5509, 0.2118], ["Si", 0.3676, 0.8025, 0.217], ["O", 0.3794, 0.2272, 0.3662], ["O", 0.1593, 0.9628, 0.7589], ["O", 0.3946, 0.7103, 0.322], ["O", 0.1583, 0.7798, 0.3934], ["O", 0.5568, 0.105, 0.7281], ["Y", 0.23, 0.3202, 0.298], ["Y", 0.3323, 0.5472, 0.7313], ["Y", 0.1159, 0.0691, 0.0797], ["O", 0.1793, 0.0185, 0.4124], ["Y", 0.4602, 0.3657, 0.4897], ["O", 0.9466, 0.4555, 0.6028], ["O", 0.8382, 0.2136, 0.0438], ["O", 0.3688, 0.6496, 0.5708], ["O", 0.7993, 0.1284, 0.4355], ["Y", 0.1554, 0.647, 0.0358], ["O", 0.2648, 0.9787, 0.0222], ["O", 0.6087, 0.2292, 0.4778], ["O", 0.1269, 0.232, 0.165], ["Y", 0.0382, 0.1117, 0.7808], ["Y", 0.8469, 0.6583, 0.9067], ["O", 0.6402, 0.164, 0.2551], ["Y", 0.9872, 0.7261, 0.481], ["O", 0.0148, 0.7535, 0.9515], ["Si", 0.595, 0.6888, 0.7963], ["O", 0.9247, 0.0327, 0.6476], ["O", 0.2757, 0.7582, 0.1221], ["Si", 0.8539, 0.9068, 0.6773], ["O", 0.6542, 0.6084, 0.2823], ["O", 0.4706, 0.0778, 0.0777], ["Y", 0.7509, 0.495, 0.6269], ["O", 0.4558, 0.4174, 0.6663], ["O", 0.728, 0.9444, 0.6155], ["O", 0.0555, 0.5591, 0.3956], ["O", 0.6689, 0.747, 0.4637], ["O", 0.7342, 0.3245, 0.7038], ["O", 0.0533, 0.2587, 0.3887], ["Y", 0.9374, 0.3953, 0.416], ["O", 0.7756, 0.9041, 0.2326], ["O", 0.2475, 0.6949, 0.8634], ["O", 0.4766, 0.6182, 0.8295], ["O", 0.2393, 0.3821, 0.5064], ["O", 0.6042, 0.4379, 0.1376], ["Y", 0.3424, 0.0277, 0.7215], ["Y", 0.3944, 0.0464, 0.4041], ["Y", 0.9162, 0.8331, 0.1326], ["Y", 0.0951, 0.7757, 0.7806], ["O", 0.6239, 0.7612, 0.9127], ["O", 0.6156, 0.518, 0.4937], ["Si", 0.8297, 0.0847, 0.9819], ["Y", 0.7469, 0.9246, 0.4124], ["O", 0.4873, 0.8167, 0.141], ["Si", 0.702, 0.2184, 0.3692], ["O", 0.1201, 0.6281, 0.6198], ["Si", 0.3117, 0.4361, 0.0116], ["O", 0.078, 0.9305, 0.2209], ["O", 0.8235, 0.8745, 0.8094], ["O", 0.9918, 0.5721, 0.793], ["Si", 0.0587, 0.5563, 0.2565], ["Y", 0.4899, 0.7911, 0.5269], ["O", 0.0643, 0.1984, 0.9374], ["Y", 0.7647, 0.3186, 0.8929], ["O", 0.0264, 0.6755, 0.1893], ["O", 0.5524, 0.9472, 0.3633], ["O", 0.3506, 0.4057, 0.8843], ["O", 0.3888, 0.4711, 0.3532], ["O", 0.9368, 0.9024, 0.4328], ["O", 0.7051, 0.0129, 0.0023], ["O", 0.3552, 0.1414, 0.8826], ["Y", 0.4649, 0.2802, 0.7973], ["O", 0.8272, 0.1263, 0.8438], ["O", 0.3947, 0.951, 0.5647], ["O", 0.9381, 0.9993, 0.0205], ["Y", 0.6393, 0.9462, 0.8284], ["Y", 0.5345, 0.2643, 0.1129], ["Si", 0.6881, 0.6157, 0.4144], ["O", 0.3083, 0.9192, 0.2752], ["O", 0.156, 0.4149, 0.7066], ["O", 0.7657, 0.3452, 0.3451], ["Y", 0.0159, 0.3353, 0.0525], ["O", 0.4429, 0.9358, 0.8899], ["O", 0.8274, 0.5887, 0.4458], ["Y", 0.7111, 0.1491, 0.6277]]}, "run_times": ["r²SCAN and HSE06 on the channel in our DFT code, 2 runs (3 to 12 atoms): 8 to 30 s each on 16 vCPUs (AMD EPYC, Intel Xeon).", "melt, quench and vibrations of the glass with PET-MAD, 6 runs (106 atoms): 1,943 to 2,225 s each on 4 vCPUs (AMD EPYC).", "r²SCAN relaxation of the glass in our DFT code, 6 runs (106 atoms): 108 to 1,017 s each on 16 vCPUs (AMD EPYC, Intel Xeon).", "levels of the glass in our DFT code, once with HSE06 and twice with dielectric-dependent PBE0, 6 runs (106 atoms): 289 to 596 s each on 16 vCPUs (AMD EPYC, Intel Xeon).", "melt and quench of the film with PET-MAD, 16 runs (126 atoms): 1,366 to 2,150 s each on 4 vCPUs (AMD EPYC).", "relaxation of the sheet on the film with PET-MAD and D3, 16 runs (162 atoms): 492 to 650 s each on 4 vCPUs (AMD EPYC).", "r²SCAN+rVV10 relaxation of the stack in our DFT code, 16 runs (162 atoms): 65 to 199 s each on 16 vCPUs (AMD EPYC, Intel Xeon)."]}